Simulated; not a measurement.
{"formula": "AgAl3As2Te2", "space_group": "P-4m2", "property": "point defect", "of": {"defect": "N on Te's site"}, "method": {"name": "HSE06 supercell at one k-point, with the atoms held where r²SCAN+rVV10 left them after a search in PBEsol, and corrected for its size", "program": "VASP 6.6.1, with our DFT code for the band gap and the permittivities, and pydefect 0.10.1 for the correction"}, "notes": ["Charges from +1 to −1 were calculated, in a supercell of 64 atoms whose images lie 11.7 Å apart. There, at one mean-value k-point, away from Γ, VASP relaxed ten defect structures with PBEsol, and then, with r²SCAN+rVV10, the best at each charge that the defect held. A relaxation stops, often at its first step in the second functional, once it is predicted to gain under 4 meV more in the first or 8 meV in the second, and that gain is counted. One that runs out of steps may have up to 50 meV left. The size correction (after Kumagai and Oba) uses a static permittivity of 9.8.", "Only the nearest neighbours are listed, so longer bonds may be left out.", "A shallow level's depth isn't the hybrid's own, since the model takes its mass and permittivity from the study in r²SCAN.", "The remaining notes are on the crystal's structure and ground state.", "r²SCAN+rVV10 puts Cu's and Ag's filled d levels too high, so such a compound's gap is typically 0.6 to 1.1 eV too narrow, and can close."], "caution": "Some of these results are doubtful; see the notes after them.", "values": {"host_band_gap_eV": 1.53, "stable_charges": [0, -1], "transition_levels": [{"charges": "0/-1", "above_valence_band_eV": 0.09, "below_conduction_band_eV": 1.44, "kind": "shallow acceptor"}]}, "structure": {"cell": {"a": 4.123, "c": 12.369}, "sites": [["Ag", "1a", 0, 0, 0], ["Al", "1d", 0, 0, 0.5], ["Al", "2f", 0.5, 0.5, 0.2775], ["As", "2g", 0, 0.5, 0.3886], ["Te", "2g", 0, 0.5, 0.8522]], "relaxed_in": "r²SCAN+rVV10", "starting_structure": "a calculated one, made by putting other elements into a structure from the Materials Project or the Crystallography Open Database and relaxing it with the learned potential PET-OMat"}, "ground_state": {"method": "r²SCAN+rVV10", "program": "our DFT code", "energy_above_hull_meV_per_atom": 32, "magnetic_order": "none"}, "notes_on_the_results": {"notes": ["VASP then ran HSE06 on three of the defect's structures and on the perfect cell, with the atoms held. Those are the states that were stable in r²SCAN or might become so, and the hybrid hasn't tested any other charge. The valence-band top is the perfect cell's highest level, moved by r²SCAN's step from its k-point to the true top, and the gap of 1.5 eV is HSE06's by our DFT code. These values leave out spin–orbit coupling, which narrows the ground state's gap by 0.03 eV.", "As the Fermi level rises through the gap, the defect's charge goes from 0 to −1. (0/−1) is shallow: no deeper state of its hole was found, and a hydrogen-like model with a calculated band mass of 0.67 free-electron masses binds it by roughly 0.094 eV. No positive state was found to be stable in the gap.", "Counting from the valence-band top, the study from r²SCAN+rVV10's energies, in the same gap, has (0/−1) shallow, about 0.094 eV from the valence-band top by a hydrogen-like model.", "At a charge of −1, it has 2 Al at 1.82 Å and 2 Ag at 2.32 Å, where Te had 2 Al at 2.61 Å and 2 Ag at 2.76 Å, and lies 0.5 Å off the site, and 2 Ag atoms have moved 0.8 Å towards the defect's site.", "In HSE06 some of the charge is in a band at a charge of +1 and 0, so those are left out.", "These further numbers aren't settled. A state at a charge of 0 isn't counted, since some of the charge is in a band. If it is counted, then by HSE06's own states, at +1, 0 and −1, (0/−1) lies 0.27 eV above the valence-band top. The energy of so spread a hole depends on the cell. At its one k-point, the perfect crystal's highest filled level lies 0.02 eV below the valence-band top, and the hole gains up to 0.08 eV by exchange with itself."], "on_the_method": {"known_error": "Only two deep acceptors' levels were checked, which were 0.06 and 0.13 eV deeper than measured."}}, "run_times": {"this_property": ["Our DFT code, r²SCAN single point, 2 runs (8 atoms): 10 s (50 k-points) and 10 s (243 k-points) on 4 vCPUs.", "Our DFT code, r²SCAN single point with band energies, 2 runs (8 atoms, 50 k-points): 9 s (bands at 10 k-points) and 12 s (bands at 42 k-points) on 4 vCPUs (AMD EPYC).", "Our DFT code, HSE06 single point with band energies (8 atoms, 147 k-points, bands at 3 k-points): 1.8 min on 16 vCPUs (AMD EPYC).", "Our DFT code, r²SCAN single point with band energies (8 atoms, 147 k-points, bands at 4 k-points): 8 s on 4 vCPUs (AMD EPYC).", "Our DFT code, r²SCAN DFPT Γ-point phonons, permittivity and Born charges with their ground state (8 atoms, 128 k-points, 432-point k-mesh for the density and further k-points of its own for the field's response): 54 s on 16 vCPUs (AMD EPYC).", "pydefect, finite-size charge corrections, 16 runs: 2 to 3 s each on 4 vCPUs (AMD EPYC), summing to 37 s.", "Its runs, timed or not, include those on the perfect crystal, and the semilocal search for the defect's structures."]}}